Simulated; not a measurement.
{"formula": "Ag2AuBr6", "space_group": "P2_1/c", "property": "orbital make-up of the electronic states", "method": {"name": "r²SCAN+rVV10, with Löwdin's projections of the states", "program": "our DFT code", "known_error": "In our tests on 61 crystals, our DFT code and VASP agreed within 0.05 eV on a centre and 1 point on a share nine times in ten, but another choice of orbitals often changes a share by 10 to 60% of itself, and typically moves a centre by 0.1 eV, or by 0.3 for an early metal's d and 0.7 for a metal's p."}, "notes": ["Our DFT code projects the states on free atoms' orbitals, made orthogonal by Löwdin's method, and our own script averages over energy, so counts and shares are approximate.", "A shell's centre is the mean energy of the middle 80% of its filled states, over all its element's atoms, and its marks are the means around their 10% and 90% points. Its count includes its share of the bonds, so a formally empty shell has one too.", "Energies are from the Fermi level, and states are counted down to −12 eV, or −17 for Br 4p. A shell may have gaps between its marks, so its centre is a mean and needn't be a level. Weight in a distant band can pull a mark far out, and the centre too.", "Densities of states are of both spins, and are converged to about 5%, except beside narrow peaks and in dips. Those at the Fermi level are averaged over about 0.1 eV, so beside a steep edge they take in its tail.", "The rest of the states lies in shells that aren't named, such as most elements' outer s, or in no orbital, as between the atoms. Most metals' empty p shells aren't projected on, so their neighbours' counts and shares take in part of that weight.", "These states are calculated without spin–orbit coupling, which would split Au 5d and Br 4p."], "caution": "The crystal's structure or ground state is in some doubt; see the notes after the results.", "structure": {"cell": {"a": 6.479, "b": 6.881, "c": 12.5, "beta": 115.49}, "sites": [["Ag", "4e", 0.3425, 0.1435, 0.8301], ["Au", "2a", 0, 0, 0], ["Br", "4e", 0.1067, 0.1958, 0.4335], ["Br", "4e", 0.2148, 0.6868, 0.4116], ["Br", "4e", 0.4396, 0.0161, 0.2759]], "relaxed_in": "r²SCAN+rVV10", "starting_structure": "a calculated one from the Alexandria database"}, "values": {"filled_shells": {"Ag 4d": {"electrons_per_atom": 9.7, "centre_eV": -3.42, "lower_mark_eV": -4.7, "upper_mark_eV": -1.7}, "Au 5d": {"electrons_per_atom": 9.2, "centre_eV": -4.66, "lower_mark_eV": -6.3, "upper_mark_eV": -2.4}, "Br 4p": {"electrons_per_atom": 5.3, "centre_eV": -2.79, "lower_mark_eV": -5.4, "upper_mark_eV": -1.1}}, "states_at_the_fermi_level_per_eV_per_atom": 0.31, "mean_states_per_eV_per_atom_in_ranges_from_the_fermi_level": {"−1.5 to 0 eV": 0.72, "−0.3 to 0 eV": 0.26, "0 to 0.3 eV": 0.37, "0 to 1.5 eV": 0.22}, "shares_at_the_fermi_level_percent": {"Br 4p": 67, "Ag 4d": 29, "Au 5d": 1, "the rest": 2}, "states_at_the_fermi_level_per_eV_per_atom_of_its_element": {"Ag 4d": 0.41, "Au 5d": 0.042, "Br 4p": 0.32}}, "ground_state": {"method": "r²SCAN+rVV10", "program": "our DFT code", "energy_above_hull_meV_per_atom": 24, "magnetic_order": "none"}, "notes_on_the_results": {"notes": ["Within 1.5 eV of the Fermi level the density of states, per eV and atom and averaged over about 0.1 eV, is highest (1.59) at −1.40 eV. Within 1.5 eV of the Fermi level it is lowest (0.000) at the upper end of that range.", "The remaining notes are on the crystal's structure and ground state.", "In our runs, under 1% of the halogen-rich crystals that began from a measured structure were metals without moments. So the real crystal may distort, split its valences or take moments, and have a gap, though HSE06 seldom opened one in such a metal's own structure."]}, "run_times": {"this_property": ["Our DFT code, r²SCAN+rVV10 single point with density of states (18 atoms, 120 k-points, 600-point k-mesh for the density of states): 79 s on 16 vCPUs (Intel Xeon)."]}}